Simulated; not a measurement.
{"formula": "SnO2", "space_group": "P4_2/mnm", "property": "point defect", "of": {"defect": "Ge on Sn's site"}, "method": {"name": "r²SCAN supercell at one k-point, searched from several starting structures in PBEsol, corrected for its size, and set against HSE06's band edges, with the energies of the states that are stable or nearly so from a larger supercell of 144 atoms", "program": "VASP 6.6.1, with our DFT code for the band edges and the permittivity, and pydefect 0.10.1 for the correction", "known_error": "This sort of defect wasn't checked systematically, but donors' levels deeper than 0.1 eV were 0.4 eV from measured ones on average, and anion vacancies' 0.6 eV, and localised holes were up to 0.8 eV too deep; formation energies were 0.5 eV off for Schottky and Frenkel pairs, nearly all in halides, and a like calculation of neutral oxygen vacancies was 0.8 eV off; those tests had no larger supercell."}, "notes": ["Charges from +2 to −2 were calculated, in a supercell of 72 atoms whose images lie 9.5 Å apart. There, at one mean-value k-point, away from Γ, VASP relaxed 19 defect structures with PBEsol, and then, with r²SCAN, the best at each charge that the defect held. A relaxation stops, often at its first step in the second functional, once it is predicted to gain under 4 meV more in the first or 8 meV in the second, and that gain is counted. One that runs out of steps may have up to 50 meV left. The size correction (after Kumagai and Oba) uses a static permittivity of 9.6 to 11.9 by axis.", "O₂ is taken as no richer than at 1000 K and 1 bar, and all else is at 0 K.", "An electron that might trap itself beside it wasn't sought. Only the nearest neighbours are listed, so longer bonds may be left out. HSE06 often makes so wide a gap too narrow, by a few tenths of an eV or, in the widest, by over 2 eV, so levels may lie further from one edge or both than is given, and one just inside the true gap may be missed. The edges' error also passes into the formation energies of charged states, and of those with a shallow or localised carrier.", "The remaining notes are on the crystal's structure and ground state.", "The gap of an oxide of Zn, Cd, In or tetravalent Sn in r²SCAN is often half the real one."], "caution": "Some of these results are doubtful; see the notes after them.", "structure": {"cell": {"a": 4.76, "c": 3.201}, "sites": [["Sn", "2a", 0, 0, 0], ["O", "4f", 0.3059, 0.3059, 0]], "relaxed_in": "r²SCAN", "starting_structure": "a measured one from the Crystallography Open Database"}, "values": {"host_band_gap_eV": 2.84, "stable_charges": [1, 0], "transition_levels": [{"charges": "+1/0", "above_valence_band_eV": 0.35, "below_conduction_band_eV": 2.49, "kind": "hole localised at the defect"}], "formation_energy_with_fermi_level_at_valence_band_top_eV": {"+2": 0.46, "+1": 0.07, "0": 0.42}, "formation_energy_with_fermi_level_in_mid_gap_eV": 0.42, "growth_for_these_energies": {"favours_the_defect": "most", "chemical_potentials_from_elements_at_0_K_eV": {"Ge": -3.25, "Sn": -3.41}, "in_equilibrium_with": ["solid GeO₂ from the Materials Project"]}, "unpaired_electrons": {"+1": 1, "0": 0}, "capture_of_a_carrier": {"charge_before": 1, "captures": "electron", "zero_phonon_line_eV": 2.49, "relaxation_energy_eV": 0.91, "mean_phonon_energy_meV": 55, "huang_rhys_factor": 16.6, "classical_barrier_to_nonradiative_capture_eV": 0.69, "emission_peak_if_radiative_eV": 1.58, "emission_width_at_300_K_eV": 0.59}}, "ground_state": {"method": "r²SCAN", "program": "our DFT code", "energy_above_hull_meV_per_atom": 0, "magnetic_order": "none"}, "notes_on_the_results": {"notes": ["Aligned by the mean electrostatic potential, HSE06's valence-band top lies 0.90 eV below r²SCAN's, and its conduction-band bottom 0.15 eV above r²SCAN's, whose gap is 1.80 eV with the supercell's settings. These values leave out spin–orbit coupling, which hardly changes the ground state's gap. Unless it is said below, a deep level stays put while those edges move, so its depth changes by that edge's shift.", "With r²SCAN, VASP also relaxed the states that are stable or nearly so in a larger supercell, of 144 atoms whose images lie 13.5 Å apart, and corrected them likewise. That changed their energies by +0.03 eV at +1 with the hole trapped and −0.02 eV at 0. The results include those changes, while the structures, the relaxation that follows a capture and any other state's energy are the first cell's. Counting from the valence-band top, the first cell alone gave (+1/0) at 0.40 eV.", "At the level (+1/0) the hole is localised on a single O (one with 1 Ge and 2 Sn neighbours). Its energy is taken from the orbital that it empties, in the distorted cell with that orbital filled, since r²SCAN would spread it out, and moves with the valence-band top from r²SCAN to HSE06.", "At a charge of 0, it has 6 O at 1.95 Å, where Sn had 6 O at 2.06 Å. At a charge of +1 the defect has the localised hole. 73% of its orbital is on one O. The O's bond to Ge, of 1.95 Å, lengthens by 0.09 Å, and its 2 bonds to Sn, of 2.09 Å, lengthen by 0.11 Å.", "At a charge of +2 it or the atoms near it can rearrange, but the best such structure that was found misses being stable by 0.39 eV where it comes nearest: it has 6 O at 1.81 to 2.11 Å, where Sn had 6 O at 2.06 Å, and lies 0.3 Å off the site, and one O atom has moved 1.0 Å off its site, and two O have formed a bond of 1.55 Å.", "At a charge of +1 the defect can capture an electron from the conduction-band bottom, which frees 2.49 eV. The atoms then move, by 2.1 amu^½ Å in mass-weighted distance, and give 0.91 eV to phonons, so the emission peaks at 1.58 eV. Of that relaxation, 0.30 eV is the correction for the cell's size, mostly for the ions' polarisation beyond it. The motion and its forces are only those within the cell. By the forces that set off that motion, the phonons' mean energy is 55 meV, and so the Huang–Rhys factor is 17. That makes the band 0.52 eV wide at half its height in the cold, and 0.59 eV at 300 K. The two states' parabolas cross 0.69 eV up, which is the classical barrier to capture without light. Any error in HSE06's gap passes into these energies. Stiff modes rule the phonons' mean energy, so the Huang–Rhys factor is a lower bound. In our tests in GaN, this method's emission peaks were 0.15 to 0.9 eV too low.", "By this method a hole also traps itself in the perfect crystal, by 0.19 eV, so no more than the rest of its depth binds it to the defect.", "This defect has settled charges or levels only in r²SCAN, so no other functional confirms them. The defect wasn't calculated in DD-RSH-CAM.", "Across a series of dopants on Sn's site in this crystal, r²SCAN, HSE06 and DD-RSH-CAM only partly agree on the trend of the levels that all three give as values. Among 12 dopants, 15 pairs of those levels have the same charges and lie at least 5% of the gap apart in some functional, and all three put 10 of these pairs in the same order. That leaves out any level that one of them doesn't settle, on which they may agree less. On whether a dopant can turn positive, negative, both or neither anywhere in the gap, they agree for 8 of the 12 whose stable charges all three give."]}, "run_times": {"this_property": ["Our DFT code, r²SCAN single point (6 atoms, 175 k-points): 2 s on 4 vCPUs (AMD EPYC).", "Our DFT code, HSE06 single point (6 atoms, 175 k-points): 9 s on 16 vCPUs (AMD EPYC).", "Our DFT code, r²SCAN single point with band energies (6 atoms, 250 k-points, bands at 4 k-points): 5 s on 4 vCPUs (AMD EPYC).", "Our DFT code, r²SCAN DFPT Γ-point phonons, permittivity and Born charges with their ground state (6 atoms, 192 k-points, further k-points of its own for the field's response): 4 s on one H100 GPU.", "pydefect, finite-size charge corrections, 21 runs: 2 to 5 s each on 4 vCPUs (AMD EPYC), summing to 48 s.", "Its runs, timed or not, include those on the perfect crystal, and any on an element, but not those behind its hull of competing phases."]}}